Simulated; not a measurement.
{"material": "Tm on AlGaN₂(0001)", "family": "contacts to nitride semiconductors", "design": {"semiconductor": "AlGaN2", "face": "(0001)", "contact": "Tm"}, "name": "Tm on AlGaN₂(0001)", "semiconductor": "AlGaN2", "semiconductor_face": "(0001)", "contact": "Tm", "contact_structure": "hcp", "contact_space_group": "P6_3/mmc", "spin": "none, so any magnetic order is left out", "terminating_element": null, "segregated_element": null, "method": "Periodic cells of alternating semiconductor and contact, each with two interfaces and its own orientation of the contact, which takes the strain. The learned potential PET-MAD chose each cell's endings and arrangement. Our DFT code then relaxed all but the semiconductor's middle in r²SCAN (PAW, 480 eV). That build's own runs of the bulk crystals set its energies and levels against tables of the crystals' lattices, energies of formation and HSE06 band edges. Those tables and the comparison with measurements were made beforehand, with older builds of our DFT code. A barrier joins r²SCAN's Fermi level to the bulk's HSE06 band edges through the electrostatic potential in that middle, with spin–orbit coupling in the valence edge. It is the named face's, and the interface energy is the mean of that face's and the opposite one's. The interface energy is against the bulk semiconductor and the strained contact, whose strain energy is r²SCAN's, at the chemical potentials given, which are in the middle of any range that is left free, and against the pure element for any added atoms. What any stress in that crystal adds to their difference is taken out. The comparison with measurements doesn't test that strain energy. The interface energy with no reservoir has each cell at the potentials that favour it least, of those that the two crystals allow with the difference between the two mixed elements held as given. A relaxation has settled once its forces are under 0.12 eV/Å and the next step promises under 0.03 eV, or once they are under 0.35 eV/Å and two steps have gained under 0.03 eV.", "check_against_measurements": {"summary": "This method failed its comparison with measurements on such contacts. Against published electron barriers of 13 contacts on GaN and AlN, it was 1.16 eV off (root mean square), though studies of n-type and p-type layers differ by more than that among themselves. Within one study, the difference between two contacts was 1.00 eV off, which is worse than the 0.42 eV of predicting none. AlGaN₂, BN, most compounds and interface energies are unchecked. That comparison came before the search was made to favour stoichiometric faces, and a rerun of most of its cases was still worse than predicting none. The calculated gaps of GaN and AlN are 3.15 and 5.61 eV, against a measured 3.43 (Liu et al., MRS Proceedings) and 6.02 (Physical Review B 82, 075208, 2010). So these values are this method's, and aren't known to be a real contact's.", "properties": {}}, "notes": ["across this face the ordered alloy is a stack of pure planes, and each face is tried with only three of its four endings, so which parent compound's layer the contact meets, and a surplus of up to a plane, needn't be a preference", "on this polar face the barrier is rough, as the potential's slope in the semiconductor's middle is followed in a straight line to the face", "the 4f electrons of Tm are held in the core, as for a trivalent atom", "every interface is clean and at 0 K; the search lets the outer 3 to 4 Å of each crystal mix, which for a reactive metal can take up most or all of the contact, as that may be only 11 Å thick", "the search is short and can miss the lowest arrangement, and the barriers have no image lowering or band bending", "the k-mesh is shifted to leave out the zone's centre, so states at a band's very edge aren't sampled; a negative barrier means that the Fermi level lies in the band, and its size is rough", "VASP supplied the band edges' small steps from the k-mesh to the true extrema, and the spin–orbit shift", "the learned potential was given Y in place of Tm", "the two mixed elements' chemical potentials differ as the energies of formation of AlN and GaN do, or as nearly as the contact allows", "in choosing the cells, any more or less N than a stoichiometric face has was priced at whichever end of the semiconductor's range of chemical potentials favours it least", "AlGaN₂ is an ordered crystal, which stands for the alloy with equal parts", "the search could add or remove outer atoms, so the element that meets the contact needn't be the one that usually ends this face"], "caution": "Some of these results are doubtful; see the notes after them.", "electron_barrier_eV": 1.52, "hole_barrier_eV": 2.66, "hse06_band_gap_eV": 4.18, "interface_energy_J_per_m2": -2.41, "interface_energy_with_no_reservoir_J_per_m2": -1.65, "values_are": "means over the cells", "cells_without_a_result": 0, "barrier_standard_error_eV": 0.27, "barrier_standard_error_is": "from the 0.27 eV by which such a contact's cells usually scatter", "chemical_potentials_against_the_elements_eV": {"Al": -2.6, "Ga": -0.65, "N": -0.65, "Tm": 0.0}, "cells": [{"contact_face": "(0001)", "contact_strains_percent": [2.0, 2.0], "area_angstrom2": 34.3, "formula": "Al16Ga20N41Tm18", "electron_barrier_eV": 1.52, "hole_barrier_eV": 2.66, "interface_energy_J_per_m2": -2.41, "rough_electron_barrier_at_the_opposite_face_eV": 0.82, "k_mesh": [6, 6, 1], "largest_force_eV_per_angstrom": 0.157, "relaxation_settled": true, "thickest_mixed_layer_angstrom": 1.5, "contact_atoms": 18, "contact_atoms_over_3.6_angstrom_from_the_semiconductors": 6, "structure_from_the_learned_potential": {"lattice_angstrom": [[6.291, 0.0, 0.0], [-3.145, 5.448, 0.0], [3.578, -0.638, 40.473]], "species": ["Tm", "Tm", "Tm", "N", "Tm", "Tm", "Tm", "N", "N", "N", "N", "Ga", "Ga", "Ga", "Ga", "N", "N", "N", "N", "Al", "Al", "Al", "Al", "N", "N", "N", "N", "Ga", "Ga", "Ga", "Ga", "N", "N", "N", "N", "Al", "Al", "Al", "Al", "N", "N", "N", "N", "Ga", "Ga", "Ga", "Ga", "N", "N", "N", "N", "Al", "Al", "Al", "Al", "N", "N", "N", "N", "Ga", "Ga", "Ga", "Ga", "Al", "N", "N", "N", "N", "Al", "Al", "Al", "N", "N", "N", "Ga", "Ga", "Ga", "Ga", "N", "N", "N", "Tm", "Tm", "Tm", "N", "N", "Tm", "Tm", "Tm", "Tm", "Tm", "Tm", "Tm", "Tm", "Tm"], "cartesian_positions_angstrom": [[0.592, 1.142, -15.378], [3.698, 2.892, -15.348], [0.472, 4.938, -15.336], [2.64, 1.2, -13.782], [1.627, 2.928, -12.724], [-1.543, 4.97, -12.524], [4.606, 1.148, -12.363], [0.019, 0.005, -10.67], [3.138, 0.002, -10.665], [4.704, 2.72, -10.615], [1.577, 2.726, -10.51], [1.581, 4.551, -9.876], [0.018, 1.817, -9.862], [3.119, 1.822, -9.824], [-1.578, 4.504, -9.782], [1.574, 4.55, -7.932], [-0.005, 1.812, -7.921], [3.148, 1.81, -7.902], [-1.571, 4.538, -7.884], [1.568, 2.728, -7.321], [6.282, 0.006, -7.304], [3.155, 0.001, -7.298], [4.72, 2.71, -7.297], [-0.002, 0.001, -5.436], [-1.574, 2.723, -5.432], [3.145, -0.0, -5.433], [1.57, 2.727, -5.447], [1.572, 4.539, -4.746], [3.142, 1.818, -4.748], [-1.574, 4.541, -4.747], [0.001, 1.818, -4.748], [1.573, 4.54, -2.798], [3.145, 1.816, -2.798], [-1.573, 4.54, -2.798], [0.0, 1.816, -2.798], [0.0, 0.0, -2.226], [-1.573, 2.724, -2.226], [3.145, 0.0, -2.226], [1.573, 2.724, -2.226], [0.0, 0.0, -0.334], [-1.573, 2.724, -0.334], [3.145, 0.0, -0.334], [1.573, 2.724, -0.334], [1.573, 4.54, 0.334], [3.145, 1.816, 0.334], [-1.573, 4.54, 0.334], [0.0, 1.816, 0.334], [1.573, 4.54, 2.3], [3.145, 1.816, 2.3], [-1.573, 4.54, 2.3], [0.0, 1.816, 2.3], [0.0, 0.0, 2.872], [-1.573, 2.724, 2.872], [3.145, 0.0, 2.872], [1.573, 2.724, 2.872], [0.005, 0.008, 4.783], [-1.577, 2.727, 4.78], [3.147, 0.001, 4.776], [1.567, 2.714, 4.782], [1.577, 4.536, 5.395], [3.146, 1.815, 5.414], [-1.568, 4.542, 5.412], [-0.012, 1.823, 5.424], [4.67, 2.756, 7.97], [1.594, 4.524, 7.361], [-1.558, 4.545, 7.406], [-0.031, 1.833, 7.463], [3.147, 1.812, 7.409], [1.583, 2.73, 7.925], [3.146, 5.43, 7.914], [0.042, 5.432, 7.922], [1.564, 2.698, 9.848], [3.162, 5.44, 9.82], [0.129, 5.398, 9.798], [-0.065, 1.823, 10.199], [3.022, 1.686, 10.578], [1.664, 4.488, 10.59], [-1.497, 4.734, 10.557], [4.609, 2.796, 10.044], [2.009, 0.542, 12.223], [2.013, 4.259, 12.462], [4.037, 4.267, 13.537], [1.152, 2.443, 13.451], [3.944, 0.42, 13.521], [2.984, 2.406, 14.914], [-0.121, 4.241, 14.948], [5.068, 2.499, 16.183], [1.914, 4.071, 16.322], [2.104, 0.567, 16.325], [0.951, 2.364, 19.3], [4.116, 4.148, 19.312], [4.106, 0.553, 19.299], [2.004, 0.538, 22.18], [5.156, 2.353, 22.213], [2.012, 4.171, 22.187]]}, "structure_relaxed_in_r2scan": {"lattice_angstrom": [[6.291, 0.0, 0.0], [-3.145, 5.448, 0.0], [3.599, -0.961, 39.762]], "species": ["Tm", "Tm", "Tm", "N", "Tm", "Tm", "Tm", "N", "N", "N", "N", "Ga", "Ga", "Ga", "Ga", "N", "N", "N", "N", "Al", "Al", "Al", "Al", "N", "N", "N", "N", "Ga", "Ga", "Ga", "Ga", "N", "N", "N", "N", "Al", "Al", "Al", "Al", "N", "N", "N", "N", "Ga", "Ga", "Ga", "Ga", "N", "N", "N", "N", "Al", "Al", "Al", "Al", "N", "N", "N", "N", "Ga", "Ga", "Ga", "Ga", "Al", "N", "N", "N", "N", "Al", "Al", "Al", "N", "N", "N", "Ga", "Ga", "Ga", "Ga", "N", "N", "N", "Tm", "Tm", "Tm", "N", "N", "Tm", "Tm", "Tm", "Tm", "Tm", "Tm", "Tm", "Tm", "Tm"], "cartesian_positions_angstrom": [[0.52, 1.215, -15.236], [3.667, 2.996, -15.22], [0.44, 5.005, -15.216], [2.708, 1.25, -13.684], [1.597, 2.937, -12.699], [-1.563, 5.093, -12.523], [4.616, 1.199, -12.374], [0.027, -0.0, -10.61], [3.129, 0.005, -10.626], [4.706, 2.691, -10.563], [1.578, 2.73, -10.488], [1.58, 4.556, -9.894], [0.019, 1.808, -9.867], [3.12, 1.81, -9.832], [-1.574, 4.489, -9.804], [1.572, 4.546, -7.909], [0.001, 1.808, -7.891], [3.144, 1.806, -7.876], [-1.57, 4.529, -7.876], [1.569, 2.727, -7.328], [6.286, -0.001, -7.317], [3.152, -0.005, -7.31], [4.721, 2.706, -7.31], [0.001, -0.004, -5.424], [-1.572, 2.719, -5.42], [3.146, -0.004, -5.42], [1.572, 2.724, -5.429], [1.574, 4.537, -4.756], [3.143, 1.814, -4.759], [-1.573, 4.536, -4.757], [0.003, 1.813, -4.759], [1.573, 4.54, -2.798], [3.145, 1.816, -2.798], [-1.573, 4.54, -2.798], [0.0, 1.816, -2.798], [0.0, 0.0, -2.226], [-1.573, 2.724, -2.226], [3.145, 0.0, -2.226], [1.573, 2.724, -2.226], [0.0, 0.0, -0.334], [-1.573, 2.724, -0.334], [3.145, 0.0, -0.334], [1.573, 2.724, -0.334], [1.573, 4.54, 0.334], [3.145, 1.816, 0.334], [-1.573, 4.54, 0.334], [0.0, 1.816, 0.334], [1.573, 4.54, 2.3], [3.145, 1.816, 2.3], [-1.573, 4.54, 2.3], [0.0, 1.816, 2.3], [0.0, 0.0, 2.872], [-1.573, 2.724, 2.872], [3.145, 0.0, 2.872], [1.573, 2.724, 2.872], [-0.0, 0.018, 4.757], [-1.581, 2.748, 4.762], [3.151, 0.019, 4.764], [1.57, 2.732, 4.763], [1.58, 4.55, 5.427], [3.146, 1.835, 5.442], [-1.572, 4.568, 5.432], [-0.013, 1.834, 5.428], [4.715, 2.806, 7.98], [1.589, 4.551, 7.376], [-1.563, 4.606, 7.387], [-0.038, 1.855, 7.376], [3.146, 1.851, 7.415], [1.53, 2.737, 7.96], [3.138, 5.497, 7.994], [0.039, 5.464, 7.957], [1.478, 2.675, 9.843], [3.129, 5.521, 9.864], [0.13, 5.466, 9.856], [-0.189, 1.852, 10.746], [3.122, 1.863, 10.286], [1.692, 4.448, 10.58], [-1.528, 4.781, 10.582], [4.66, 2.907, 9.885], [1.941, 0.035, 12.421], [2.06, 3.893, 12.437], [4.067, 3.784, 13.36], [1.199, 2.036, 13.362], [3.91, -0.024, 13.424], [3.073, 1.874, 14.79], [0.021, 3.741, 14.844], [5.068, 2.181, 16.029], [1.958, 3.709, 16.157], [2.13, 0.182, 16.165], [0.943, 2.088, 19.064], [4.113, 3.886, 19.058], [4.125, 0.29, 19.044], [1.988, 0.283, 21.766], [5.158, 2.087, 21.847], [2.014, 3.931, 21.783]]}}], "notes_on_the_results": {"notes": ["in cell 1 one or more of the contact's atoms have at least four N neighbours, as in their nitride, which the mixed layer's thickness can miss; the barrier is that of this reacted interface", "in cell 1 the two interfaces together hold much more N than the semiconductor's formula gives, as the search could add and remove atoms; a real contact with less N to draw on could have another barrier", "a thin film of so reactive a metal may not keep the strain whose energy is taken out of the interface energy, and that strain energy is worth about 0.03 J/m², or 1% of the interface energy", "a negative interface energy may mean that the two crystals gain by reacting, or may come from where a free chemical potential was put in its range. The barrier is that of the arrangements found, and another search could give a different one", "the search could add or remove atoms at the chemical potentials given, as if from a reservoir, and the interface energy includes what that gained; had the two crystals been their only source, with pure elements left over or the alloy's proportions shifted, the same cells would give −1.65 J/m², or less if those elements reacted in turn", "the learned potential has this contact's own cell up to 4% from r²SCAN's, so its choice of cells is less sure", "the bulk lattices, and any relaxation that isn't's, with its printed forces, are from older builds, which hold a lanthanide's 4f shell in the core by other PAW files: pslibrary's, with an added f projector"]}, "run_times": ["structure search with the learned potential PET-MAD (95 atoms): 520 s on 16 vCPUs (AMD EPYC).", "r²SCAN relaxation in our DFT code (95 atoms): 1,296 s on 16 vCPUs (Intel Xeon).", "r²SCAN single point of a contact's cell in our DFT code (95 atoms): 357 s on 16 vCPUs (Intel Xeon).", "r²SCAN single point of the bulk semiconductor in our DFT code (4 atoms): 4 s on 16 vCPUs (AMD EPYC).", "r²SCAN single points of the bulk references in our DFT code (4 atoms): 5 s on 8 vCPUs (AMD EPYC).", "r²SCAN single points of the bulk references in our DFT code, 4 runs (1 to 4 atoms): 4 to 7 s each on 16 vCPUs (AMD EPYC).", "r²SCAN relaxation of the bulk contact, strained and unstrained, in our DFT code (2 atoms): 11 s on 4 vCPUs (AMD EPYC)."]}